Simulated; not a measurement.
{"formula": "Mg2PtCu", "space_group": "Fm-3m", "property": "Bader charges", "method": {"name": "r²SCAN, with Bader's analysis of the density", "program": "our DFT code", "known_error": "In our tests on over 100 crystals, our DFT code's and VASP's mean charges of an element differed by 0.01 e in the median, and by about 0.3 e at most, in perchlorates, where our DFT code's match a calculation with all the electrons."}, "notes": ["A Bader charge is not an oxidation state: in a salt it's usually smaller, and in an alloy it also counts how the atoms share the space.", "Our own script averages the atoms' charges, and gives any maximum of the density on a bond between two like atoms of a non-metal or metalloid to those atoms.", "Electrons between the atoms, as in an electride, count as an atom's unless the density has a maximum there.", "The values leave out spin–orbit coupling."], "values": {"mean_charges_e": {"Mg": 1.6, "Pt": -2.46, "Cu": -0.74}, "mean_basin_volumes_Å3": {"Mg": 5.4, "Pt": 31.6, "Cu": 18.9}}, "structure": {"cell": {"a": 6.258}, "sites": [["Mg", "8c", 0.25, 0.25, 0.25], ["Pt", "4a", 0, 0, 0], ["Cu", "4b", 0.5, 0.5, 0.5]], "relaxed_in": "r²SCAN", "starting_structure": "a calculated one from the Alexandria database"}, "ground_state": {"method": "r²SCAN", "program": "our DFT code", "energy_above_hull_meV_per_atom": 29, "magnetic_order": "none"}, "run_times": {"this_property": ["Our DFT code, r²SCAN single point with Bader charges (4 atoms, 15×15×15 k-mesh): 10 s on 4 vCPUs (AMD EPYC)."]}}